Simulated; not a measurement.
{"formula": "Zr2IrPd", "space_group": "Amm2", "property": "electric field gradients and quadrupole couplings", "method": {"name": "r²SCAN", "program": "our DFT code", "known_error": "These runs use's own PAW data, which differ from the ground state's."}, "notes": ["The gradients are for atoms at rest. Vzz is the tensor's principal value of largest size. A coupling is the size of eQVzz/h, for the isotope's tabulated quadrupole moment Q (Stone, IAEA, INDC(NDS)-0833, 2021). A site's number counts its element's sites in the structure's order.", "Spin–orbit coupling is left out, which can move the gradients at and beside Ir. In our tests it moved some heavy elements' by next to nothing, and Bi's in Bi₂Se₃ by over half."], "caution": "Some of these results are doubtful; see the notes after them.", "structure": {"cell": {"a": 4.401, "b": 3.263, "c": 10.337}, "sites": [["Zr", "2a", 0, 0, 0], ["Zr", "2b", 0.5, 0, 0.283], ["Ir", "2a", 0, 0, 0.7344], ["Pd", "2b", 0.5, 0, 0.5518]], "relaxed_in": "r²SCAN", "starting_structure": "a calculated one from the Open Quantum Materials Database"}, "values": {"sites": {"Zr1": {"Vzz_1e21_V_per_m2": -6.26, "asymmetry": 0.78, "isotope": "91Zr", "quadrupole_coupling_size_MHz": 26.6, "highest_NQR_line_MHz": 7.31}, "Zr2": {"Vzz_1e21_V_per_m2": -3.58, "asymmetry": 0.42, "isotope": "91Zr", "quadrupole_coupling_size_MHz": 15.2, "highest_NQR_line_MHz": 4.42}, "Ir": {"Vzz_1e21_V_per_m2": 19.0, "asymmetry": 0.55, "Vzz_axis": "along b", "isotope": "191Ir", "quadrupole_coupling_size_MHz": 374, "highest_NQR_line_MHz": 196}, "Pd": {"Vzz_1e21_V_per_m2": 8.25, "asymmetry": 0.27, "isotope": "105Pd", "quadrupole_coupling_size_MHz": 132, "highest_NQR_line_MHz": 38.9}}}, "ground_state": {"method": "r²SCAN", "program": "our DFT code", "energy_above_hull_meV_per_atom": 18, "magnetic_order": "none"}, "notes_on_the_results": {"notes": ["By Löwdin's projections in our DFT code, Ir's d orbitals hold 8.03 electrons, and dxy + dx²−y² − (dxz + dyz)/2 − dz² is +0.01, with z along the axis of Vzz. These counts move charge from anions to cations, so they compare only between sites with like neighbours, and to about 0.03 electron. A positive imbalance makes Vzz more positive, but uneven p orbitals, which aren't counted, often outweigh it.", "The gradient at Pd is what is left of large parts that cancel. In our repeats of gradients over 0.3 × 10²¹ V/m² that passed our other checks, our DFT code's and VASP's sizes differed by over a quarter at 3 of 36 sites of Pd.", "The gradient at Ir is less sure than the known error says.", "At Zr1, Zr2 and Pd, a coarser mesh of k-points may change the gradient by up to a quarter, or by 0.04 × 10²¹ V/m² where it is small.", "The remaining notes are on the crystal's structure and ground state.", "The crystal lies 18 meV per atom above another structure of this formula, one built by analogy with a form of Zr₂IrZn, in space group P2_1/m."]}, "run_times": {"this_property": ["Our DFT code, r²SCAN single point with electric field gradients (4 atoms, 13,824 k-points): 38 s on 16 vCPUs (Intel Xeon).", "Our DFT code, r²SCAN single point with electric field gradients on a coarser k-mesh as a check (4 atoms, 5,346 k-points): 2.5 min on 4 vCPUs (Intel Xeon).", "Our DFT code, r²SCAN single point (4 atoms, 3,000 k-points): 65 s on 4 vCPUs (Intel Xeon).", "Together these used 25 vCPU-minutes."]}}